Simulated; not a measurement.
{"formula": "YPdPtIn", "space_group": "P-6m2", "property": "orbital make-up of the electronic states", "method": {"name": "r²SCAN, with Löwdin's projections of the states", "program": "our DFT code", "known_error": "In our tests on 61 crystals, our DFT code and VASP agreed within 0.05 eV on a centre and 1 point on a share nine times in ten, but another choice of orbitals often changes a share by 10 to 60% of itself, and typically moves a centre by 0.1 eV, or by 0.3 for an early metal's d and 0.7 for a metal's p."}, "notes": ["Our DFT code projects the states on free atoms' orbitals, made orthogonal by Löwdin's method, and our own script averages over energy, so counts and shares are approximate.", "A shell's centre is the mean energy of the middle 80% of its filled states, over all its element's atoms, and its marks are the means around their 10% and 90% points. Its count includes its share of the bonds, so a formally empty shell has one too.", "Energies are from the Fermi level, and states are counted down to −12 eV, or −17 for Y 4d, In 5s and In 5p. A shell may have gaps between its marks, so its centre is a mean and needn't be a level. Weight in a distant band can pull a mark far out, and the centre too.", "Densities of states are of both spins, and are converged to about 5%, except beside narrow peaks and in dips. Those at the Fermi level are averaged over about 0.1 eV, so beside a steep edge they take in its tail.", "The rest of the states lies in shells that aren't named, such as most elements' outer s, or in no orbital, as between the atoms. Most metals' empty p shells aren't projected on, so their neighbours' counts and shares take in part of that weight.", "The d shell of Y is wide enough to take in part of the neighbours' states, so its weight in the filled states and at the Fermi level can be too high.", "These states are calculated without spin–orbit coupling, which would split In 5p and Pt 5d."], "structure": {"cell": {"a": 4.558, "c": 8.974}, "sites": [["Y", "1a", 0, 0, 0], ["Y", "1d", "1/3", "2/3", 0.5], ["Pd", "2g", 0, 0, 0.3392], ["Pt", "2h", "1/3", "2/3", 0.1632], ["In", "2i", "2/3", "1/3", 0.2497]], "relaxed_in": "r²SCAN", "starting_structure": "a calculated one from the Open Quantum Materials Database"}, "values": {"filled_shells": {"Y 4d": {"electrons_per_atom": 1.9, "centre_eV": -2.67, "lower_mark_eV": -5.8, "upper_mark_eV": -0.3}, "Pd 4d": {"electrons_per_atom": 9.3, "centre_eV": -3.15, "lower_mark_eV": -4.5, "upper_mark_eV": -1.9}, "Pt 5d": {"electrons_per_atom": 9.0, "centre_eV": -3.25, "lower_mark_eV": -4.6, "upper_mark_eV": -1.8}, "In 5s": {"electrons_per_atom": 1.2, "centre_eV": -6.14, "lower_mark_eV": -7.9, "upper_mark_eV": -1.4}, "In 5p": {"electrons_per_atom": 2.1, "centre_eV": -3.14, "lower_mark_eV": -5.5, "upper_mark_eV": -0.4}}, "states_at_the_fermi_level_per_eV_per_atom": 0.57, "mean_states_per_eV_per_atom_in_ranges_from_the_fermi_level": {"−1.5 to 0 eV": 0.44, "−0.3 to 0 eV": 0.5, "0 to 0.3 eV": 0.56, "0 to 1.5 eV": 0.47}, "shares_at_the_fermi_level_percent": {"In 5p": 36, "Y 4d": 29, "Pt 5d": 10, "Pd 4d": 8, "In 5s": 2, "the rest": 15}, "states_at_the_fermi_level_per_eV_per_atom_of_its_element": {"Y 4d": 0.68, "Pd 4d": 0.17, "Pt 5d": 0.23, "In 5s": 0.047, "In 5p": 0.83}}, "ground_state": {"method": "r²SCAN", "program": "our DFT code", "energy_above_hull_meV_per_atom": 8, "magnetic_order": "none"}, "repeats": [{"of": "the analysis of the shells", "report": ["Our own script projected VASP's r²SCAN states of our DFT code's structure on free atoms' orbitals, made orthogonal by Löwdin's method, so counts and shares are approximate.", "Filled states per atom, of the shells that this analysis covers, with their centre, and in brackets their mean energies around the 10% and the 90% mark: Y 4d, 2.0 electrons at −2.70 eV (−5.89 to −0.33); Pd 4d, 9.3 electrons at −3.14 eV (−4.46 to −1.89); Pt 5d, 9.0 electrons at −3.25 eV (−4.58 to −1.77); In 5s, 1.2 electrons at −6.08 eV (−7.88 to −1.37); In 5p, 2.0 electrons at −3.09 eV (−5.46 to −0.34).", "Energies are from the Fermi level, and states are counted down to −12 eV, or −17 for Y 4d, In 5s and In 5p. A shell may have gaps between its marks, and a little weight in a distant band can pull either one far out. The d shell of Y is wide enough to take in part of its neighbours' states, so its count can be too high."]}, {"of": "the analysis of the Fermi level", "report": ["Our own script projected VASP's r²SCAN states of our DFT code's structure on free atoms' orbitals, made orthogonal by Löwdin's method, so counts and shares are approximate.", "States at the Fermi level, per eV and per atom of each element: Y 4d 0.676, Pd 4d 0.175, Pt 5d 0.226, In 5s 0.048 and In 5p 0.831. So the states there are 29% Y 4d, 8% Pd 4d, 10% Pt 5d, 2% In 5s, 36% In 5p and 15% in other orbitals. The d shell of Y is wide enough to take in part of its neighbours' states, so its share can be too high.", "All the states, of both spins, per eV and atom: 0.575 at the Fermi level. Below it they average 0.498 over 0.3 eV and 0.438 over 1.5 eV, and above it 0.562 and 0.465.", "Within 1.5 eV of the Fermi level, and averaged over about 0.1 eV, that density is highest (0.77) at the lower end of that range. It is lowest (0.27) at +0.75 eV."]}], "notes_on_the_results": {"notes": ["Within 1.5 eV of the Fermi level the density of states, per eV and atom and averaged over about 0.1 eV, is highest (0.77) at the lower end of that range. Within 1.5 eV of the Fermi level it is lowest (0.28) at +0.75 eV.", "The remaining notes are on the crystal's structure and ground state.", "The crystal lies 8 meV per atom above another structure of this formula, one from OQMD in space group P6_3mc."]}, "run_times": {"this_property": ["Our DFT code, r²SCAN single point with density of states (8 atoms, 324 k-points, 2,312-point k-mesh for the density of states): 65 s on 4 vCPUs (AMD EPYC)."]}}